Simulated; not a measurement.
{"material": "amorphous Ta₆₇Bi₂₁Al₆W₆ oxide", "family": "optical oxide films and glasses", "design": {"base": "Ta", "second": "Al", "second_percent": 6, "third": "W", "third_percent": 6, "fourth": "Bi", "fourth_percent": 21}, "nominal_atomic_percent": {"Al": 1.84, "Bi": 6.44, "O": 69.33, "Ta": 20.55, "W": 1.84}, "method": "One cell of this glass, which learned potentials quenched from the melt and DFT then relaxed. One cell's values scatter about the glass's. Springs kept the hot anions from pairing. So fast a quench leaves more disorder than a real glass has, and the composition may really crystallise or unmix. VASP then calculated the cells in r²SCAN+rVV10 at one k-point, without spin. A cell counts as relaxed if no force is over 0.15 eV/Å. A learned potential proposes how the ions follow a strain or a field, and directions in which it slides are pinned. That can leave one cell's modulus a fifth too high. The moduli are Voigt's averages, an upper bound. Neighbours are counted within 1.32 times the cation's usual distance to its three nearest anions, and their means are over the cations. The mean bond length averages each kind of bond's median. The formation energy is from the elements' crystals and molecules, whose runs had their own cutoff and k-meshes, with no correction. The electrons' responses are plain r²SCAN's. ε∞ and the Born charges are from our DFT code, by perturbation theory on a 3×3×3 mesh, and the ions' part of κ from its r²SCAN+rVV10 forces at one k-point. For the charges and the ions' part, our DFT code first relaxed each cell's atoms and volume again, in r²SCAN+rVV10. ε∞, the other values and any relaxed structure shown are of the cells as VASP had relaxed them. The spectrum is VASP's, of independent electrons on a 2×2×2 mesh, with the empty bands raised by HSE06's shift. Tauc's line is fitted where α is 30,000 to 200,000 per cm, and no gap is given where it ends well below the cells' lowest transitions. The index is at 633 nm, from our DFT code's ε∞, with that spectrum's dispersion.", "check_against_measurements": {"summary": "Against measurements on dense films and bulk glasses of oxides and oxynitrides, this method's mean error, and its root-mean-square error in a change, were: density 1% low and 5% (45 cases); Young's modulus 18% low and 21% (29 cases); index 1% high and 3% (34 cases); dielectric constant κ 3% low and 37% (76 cases); Tauc gap 13% low and 23% (31 cases, and 1 with no value). Over amorphous materials of all sorts, they were 1% high and 2% for 50 bond lengths, and 1% high and 13% for 53 coordination numbers. No formation energy or thermal conductivity was compared. Those cases had ε∞, the Born charges and the forces from VASP, so the index and κ with our DFT code's haven't been compared with measurements.", "properties": {"density": {"bar": "met", "least_change_taken_as_resolved": "12%"}, "Young's modulus": {"bar": "missed, with an error in a change of 21% (23% among films), against a bar of 11% and 64% for predicting no change", "least_change_taken_as_resolved": "26%"}, "refractive index": {"bar": "missed, with an error in a change of 4.1% among films, against a bar of 3.5% and 19% for predicting no change", "least_change_taken_as_resolved": "7%"}, "dielectric constant κ": {"bar": "missed, with an error in a change of 37% (45% among films), against a bar of 15% and 90% for predicting no change", "least_change_taken_as_resolved": "57%"}, "Tauc gap": {"bar": "missed, with an error in a change of 23%, against a bar of 9% and 39% for predicting no change", "least_change_taken_as_resolved": "26%"}, "mean bond length": {"bar": "missed, with an error in a change of 2.7% among films, against a bar of 2% and 22% for predicting no change", "least_change_taken_as_resolved": "4%"}, "mean coordination number": {"bar": "missed, with an error in a change of 13% (15% among films), against a bar of 10% and 69% for predicting no change", "least_change_taken_as_resolved": "17%"}}}, "atoms_in_the_cell": {"Al": 2, "Bi": 6, "O": 68, "Ta": 20, "W": 2}, "density_g_per_cm3": 7.074, "youngs_modulus_gpa": 69.417, "mean_coordination": 5.533, "mean_bond_length_angstrom": 2.02, "formation_energy_ev_per_atom": -2.705, "static_dielectric_constant": 17.787, "refractive_index": 2.065, "tauc_gap_ev": 4.435, "bulk_modulus_gpa": 60.086, "shear_modulus_gpa": 26.547, "electronic_dielectric_constant": 4.077, "hse06_gap_between_levels_at_gamma_ev": 4.497, "failures": [], "structure_from_the_learned_potential": {"cubic_cell_side_angstrom": 11.504, "positions_angstrom": {"Al": [[5.486, 5.498, 3.941], [3.169, 10.795, 3.623]], "Bi": [[9.468, 10.896, 7.857], [2.401, 5.397, 2.969], [10.243, 11.399, 1.233], [7.989, 7.48, 0.346], [6.991, 0.717, 10.239], [1.984, 1.758, 7.758]], "O": [[5.152, 5.368, 2.227], [6.98, 4.599, 4.167], [0.813, 5.101, 4.299], [5.88, 6.998, 4.672], [0.032, 2.478, 5.168], [9.747, 4.379, 4.488], [9.73, 6.533, 2.066], [11.257, 1.01, 2.816], [8.083, 2.334, 5.658], [1.722, 0.393, 4.263], [1.816, 7.881, 10.942], [4.075, 4.595, 4.476], [5.576, 2.33, 3.309], [4.026, 3.309, 0.547], [2.664, 7.16, 4.084], [2.38, 6.251, 9.008], [10.596, 10.403, 9.686], [11.217, 7.973, 4.078], [3.375, 0.106, 7.626], [7.189, 5.572, 0.392], [2.801, 2.426, 5.981], [4.388, 8.316, 9.68], [5.533, 0.74, 0.471], [2.266, 3.36, 9.74], [6.053, 11.231, 2.61], [5.469, 2.875, 6.112], [3.167, 9.748, 5.184], [1.851, 9.862, 9.286], [8.336, 2.362, 2.855], [10.065, 9.694, 2.526], [2.56, 2.888, 3.33], [7.492, 4.12, 7.669], [0.238, 0.589, 6.949], [4.25, 0.475, 4.686], [5.533, 10.566, 10.094], [4.666, 5.467, 10.691], [10.768, 6.096, 6.724], [0.015, 7.652, 8.972], [0.247, 9.982, 5.335], [5.861, 2.127, 9.031], [4.045, 9.581, 2.422], [9.739, 11.34, 4.781], [6.137, 0.488, 6.787], [4.716, 9.718, 7.823], [6.447, 9.058, 0.801], [8.304, 1.298, 8.213], [3.006, 0.378, 2.1], [3.531, 9.99, 11.504], [1.254, 4.638, 7.09], [6.996, 7.584, 10.012], [8.328, 8.426, 4.026], [6.639, 2.965, 0.748], [8.212, 0.502, 1.117], [9.144, 5.963, 8.986], [1.747, 9.542, 3.032], [10.029, 3.809, 7.112], [1.312, 2.127, 0.724], [6.067, 9.64, 5.414], [6.695, 8.062, 7.393], [9.058, 9.12, 6.299], [0.92, 9.9, 0.517], [3.636, 7.333, 0.875], [8.185, 6.375, 6.17], [1.149, 7.271, 1.815], [10.497, 8.278, 0.116], [3.21, 0.74, 10.112], [1.614, 7.717, 6.56], [7.77, 10.173, 8.979]], "Ta": [[2.823, 2.333, 11.061], [7.173, 8.013, 5.505], [4.842, 10.836, 6.181], [9.906, 9.39, 4.632], [6.316, 8.916, 8.97], [4.21, 2.641, 4.768], [6.664, 1.437, 1.996], [2.441, 8.843, 1.249], [5.633, 4.586, 0.624], [3.58, 10.482, 9.337], [10.879, 7.862, 2.024], [1.702, 8.577, 4.79], [0.253, 9.05, 10.314], [3.465, 6.918, 10.46], [1.643, 1.52, 2.528], [6.834, 2.277, 7.441], [5.217, 10.352, 1.08], [0.936, 6.51, 7.76], [11.46, 4.301, 5.738], [0.009, 0.534, 5.099]], "W": [[8.942, 5.283, 7.432], [8.284, 3.414, 4.287]]}}, "structure_relaxed_by_dft": {"cubic_cell_side_angstrom": 11.442, "positions_angstrom": {"Al": [[5.481, 5.491, 3.903], [3.138, 10.753, 3.584]], "Bi": [[9.397, 10.875, 7.825], [2.481, 5.348, 2.872], [10.213, 11.315, 1.173], [7.972, 7.434, 0.406], [6.945, 0.787, 10.204], [1.972, 1.787, 7.773]], "O": [[5.177, 5.393, 2.185], [6.969, 4.594, 4.108], [0.889, 5.062, 4.251], [5.83, 6.977, 4.669], [0.036, 2.462, 5.109], [9.724, 4.365, 4.432], [9.665, 6.457, 2.097], [11.162, 0.977, 2.807], [8.022, 2.347, 5.623], [1.715, 0.398, 4.241], [1.79, 7.819, 10.892], [4.056, 4.605, 4.41], [5.571, 2.359, 3.27], [4.005, 3.34, 0.649], [2.691, 7.138, 4.012], [2.359, 6.187, 8.965], [10.53, 10.364, 9.65], [11.179, 7.922, 4.081], [3.324, 0.087, 7.564], [7.266, 5.464, 0.389], [2.781, 2.434, 5.965], [4.355, 8.258, 9.636], [5.407, 0.77, 0.489], [2.31, 3.352, 9.771], [6.039, 11.158, 2.584], [5.437, 2.931, 6.051], [3.159, 9.715, 5.143], [1.813, 9.784, 9.233], [8.316, 2.31, 2.8], [10.022, 9.634, 2.516], [2.55, 2.895, 3.31], [7.424, 4.14, 7.653], [0.224, 0.612, 6.957], [4.23, 0.514, 4.634], [5.49, 10.498, 10.12], [4.712, 5.431, 10.609], [10.729, 6.073, 6.625], [11.422, 7.587, 8.908], [0.251, 9.935, 5.325], [5.754, 2.185, 8.984], [4.001, 9.534, 2.395], [9.658, 11.285, 4.801], [6.062, 0.529, 6.755], [4.725, 9.682, 7.812], [6.398, 8.99, 0.803], [8.227, 1.337, 8.198], [2.972, 0.395, 2.063], [3.463, 9.918, 11.431], [1.246, 4.58, 7.07], [6.977, 7.513, 9.992], [8.281, 8.379, 3.989], [6.64, 2.893, 0.634], [8.145, 0.461, 1.02], [9.157, 5.926, 8.953], [1.704, 9.505, 3.01], [9.988, 3.779, 7.075], [1.292, 2.11, 0.715], [6.041, 9.608, 5.407], [6.662, 8.006, 7.384], [8.996, 9.063, 6.291], [0.857, 9.824, 0.533], [3.596, 7.243, 0.888], [8.157, 6.342, 6.117], [1.136, 7.187, 1.81], [10.403, 8.191, 0.109], [3.185, 0.725, 10.04], [1.644, 7.672, 6.527], [7.724, 10.146, 8.98]], "Ta": [[2.866, 2.294, 11.076], [7.136, 7.98, 5.497], [4.778, 10.788, 6.152], [9.842, 9.342, 4.617], [6.301, 8.864, 8.967], [4.169, 2.633, 4.723], [6.624, 1.419, 1.976], [2.405, 8.777, 1.253], [5.665, 4.546, 0.599], [3.553, 10.405, 9.298], [10.816, 7.792, 2.028], [1.696, 8.503, 4.759], [0.235, 8.97, 10.235], [3.449, 6.84, 10.405], [1.594, 1.524, 2.531], [6.748, 2.308, 7.403], [5.171, 10.297, 1.035], [0.933, 6.453, 7.708], [11.419, 4.297, 5.662], [0.001, 0.52, 5.099]], "W": [[8.905, 5.246, 7.397], [8.256, 3.39, 4.227]]}}, "run_times": ["r²SCAN response to a field in our DFT code, 8 runs (98 to 100 atoms): 42 to 51 s each on one H100.", "r²SCAN+rVV10 relaxation in our DFT code, 4 runs (98 to 100 atoms): 71 to 258 s each on 8 vCPUs (AMD EPYC, Intel Xeon).", "r²SCAN+rVV10 force constants in our DFT code, along moves proposed by the learned potential PET-MAD-S 1.6, 4 runs (98 to 100 atoms): 147 to 359 s each on 8 vCPUs (AMD EPYC, Intel Xeon)."]}